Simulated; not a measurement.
{"formula": "V2MoO8", "space_group": "Cm", "property": "spontaneous polarisation and its reversal", "method": {"name": "r²SCAN+rVV10, with a search for a non-polar structure from which the Berry phase could be followed, at 0 K", "program": "The DFT code, with our own scripts for that search", "known_error": "In our tests on eight crystals a second program repeated the reference's energy within about 4 meV per atom, but those references all had sound paths to their crystals, and lay less than 200 meV per atom above them."}, "notes": ["The reference was relaxed with its symmetry held, and is given with its own axes, origin and order of sites.", "References were sought only in the crystal's primitive cell. An antipolar order that needs a larger cell wasn't tried, and could lie far lower, even below the crystal.", "The remaining notes are on the crystal's structure and ground state.", "The gap in r²SCAN+rVV10 is typically 20 to 30% too narrow, by our tests."], "caution": "Some of these results are doubtful; see the notes after them.", "values": {"spontaneous_polarisation_μC_per_cm2": null, "switching_barrier_upper_bound_meV_per_atom": null, "polar_well_depth_upper_bound_meV_per_atom": 41.8, "ideal_switching_field_upper_bound_MV_per_cm": null, "reference_energy_above_the_crystal_meV_per_atom": 41.8, "reference_structure": {"space_group": "C2/m", "cell": {"a": 19.153, "b": 3.704, "c": 3.844, "beta": 90.23}, "sites": [["V", "4i", 0.1897, 0, 0.0914], ["Mo", "2a", 0, 0, 0], ["O", "2b", 0, 0.5, 0], ["O", "2c", 0, 0, 0.5], ["O", "4i", 0.0988, 0, 0.0046], ["O", "4i", 0.1892, 0, 0.5048], ["O", "4i", 0.2914, 0, 0.9936]]}}, "structure": {"cell": {"a": 18.887, "b": 3.633, "c": 4.149, "beta": 89.89}, "sites": [["V", "2a", 0, 0, 0], ["V", "2a", 0.3788, 0, 0.7864], ["Mo", "2a", 0.1889, 0, 0.8064], ["O", "2a", 0.0019, 0, 0.3804], ["O", "2a", 0.0907, 0, 0.891], ["O", "2a", 0.1891, 0, 0.3983], ["O", "2a", 0.2881, 0, 0.8865], ["O", "2a", 0.3781, 0, 0.4059], ["O", "2a", 0.4812, 0, 0.9015], ["O", "2a", 0.6897, 0, 0.9081], ["O", "2a", 0.8983, 0, 0.8864]], "relaxed_in": "r²SCAN+rVV10", "starting_structure": "a calculated one from the Alexandria database"}, "ground_state": {"method": "r²SCAN+rVV10", "program": "dft", "energy_above_hull_meV_per_atom": 31, "magnetic_order": "none"}, "notes_on_the_results": {"notes": ["Those differ slightly, which adds to the error of any difference between the runs, and can by itself fail a check.", "No firm polarisation or barrier is given. The reference is a non-polar structure halfway to the reversed crystal, but it has no gap, or one under 0.15 eV, in r²SCAN+rVV10 (whose gaps are usually too narrow). Followed across the little gap that is left, its path gives a polarisation of 36.8 μC/cm² along [−0.01 0 −1] and a barrier of 41.8 meV per atom, which are too unsure to be given as values. Each atom is taken straight to a nearby place of its kind in the reversed copy, so routes on which a group turns far, and most on which layers slide, aren't tried.", "The search went on to far references, which take a large shear, or a shift of over 1.2 Å for some atom or 0.56 Å as a root mean square, but any that DFT was given couldn't be relaxed, or changed too far as it relaxed."]}, "run_times": {"this_property": ["r²SCAN+rVV10 relaxation, 5 runs (11 atoms): from 4 s (60 k-points, 7 steps) to 34 s (60 k-points, 22 steps) on 16 vCPUs, summing to 87 s.", "r²SCAN+rVV10 single point (11 atoms, 280 k-points): 9 s on 16 vCPUs (Intel Xeon).", "r²SCAN+rVV10 single point with band energies (11 atoms, 160 k-points, bands at 222 k-points): 4 s on 16 vCPUs (AMD EPYC).", "r²SCAN+rVV10 single point with band energies (11 atoms, 160 k-points, bands at 12 k-points): 20 s on 4 vCPUs (Intel Xeon).", "r²SCAN+rVV10 single point with Berry-phase polarisation (11 atoms, 8×8×8 k-mesh): 37 s on 16 vCPUs (Intel Xeon).", "r²SCAN+rVV10 single point with Berry-phase polarisation, 4 runs (11 atoms, 8×8×8 k-mesh): 8 to 20 s each on 16 vCPUs, summing to 51 s.", "Together these used 51 vCPU-minutes."]}}